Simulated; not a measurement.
{"formula": "Li5AmO5", "space_group": "C2/m", "property": "relaxed structure and formation energy", "method": {"name": "r²SCAN", "program": "dft", "known_error": "On compounds of Pa to Cm in our tests, with or without rVV10, it missed over 50 measured formation enthalpies by 0.07 to 0.08 eV per atom and 147 volumes by 2.2% on average."}, "notes": ["DFT took every step of the relaxation. No distortion of lower symmetry was looked for, except any that an order of spins or orbitals brings, so the crystal may be unstable against one.", "The values with spin–orbit coupling rest on a further run, with no atom moved and the spins started along c. All the others leave it out. With Pa to Cm we haven't tested the coupling's effect on the formation energy against measurement, and it can differ much between functionals and between programs.", "The hull is built from a list of measured and predicted phases of these elements, in the same method. Most of those were relaxed by a learned potential and then loosely by DFT, which in a few left the potential's cell as it was.", "In our tests the cohesive energies of Th to Cm missed by up to 1 eV per atom.", "The density takes Am's mass number as 243.", "A label such as Li1 counts that element's sites, in the structure's order.", "The formation energy is relative to bcc Li, distorted double hcp Am (antiferromagnetic in r²SCAN, unlike the real metal) and O₂ molecules.", "Our list of phases has no other structure of this formula, so none was compared.", "Nearly all the compounds of Am from which the hull is built are copies of like elements' compounds, so a missing competing phase is likelier than usual.", "A partly filled 5f shell has several states in r²SCAN, and a calculation can end in one that is up to 0.1 eV per atom above the lowest, with another gap and another ranking of the magnetic orders. In our tests against measurement, r²SCAN bound trivalent americium too weakly, by about 0.8 eV for each Am atom, and tetravalent by 0.4. So it can make americium divalent where it really isn't.", "The moments on americium are the spins alone, without the orbital moment, which opposes the spin and is usually as large or larger. The real moments on americium, and their order, may be quite different, or they may vanish.", "Americium has no stable isotope, so this crystal is radioactive.", "Its gap is called direct or indirect in the zone of the magnetic cell, which is twice as large as the crystal's primitive cell and folds its bands. r²SCAN puts the filled 5f levels of americium too high and the empty ones too low, so the real gap may be much wider than r²SCAN's, as it was by 1.5 to 2 eV in our tests of three dioxides.", "r²SCAN can choose the wrong magnetic order, or give one to a crystal that really has none."], "structure": {"cell": {"a": 9.91, "b": 4.271, "c": 5.983, "beta": 110.55}, "sites": [["Li", "2a", 0, 0, 0], ["Li", "4i", 0.2871, 0, 0.1593], ["Li", "4i", 0.3119, 0, 0.6385], ["Am", "2c", 0, 0, 0.5], ["O", "2d", 0, 0.5, 0.5], ["O", "4i", 0.1491, 0, 0.3193], ["O", "4i", 0.1689, 0, 0.8247]], "relaxed_in": "r²SCAN", "before_relaxation": {"source": "a guess, made by putting other elements into another crystal's structure, with its cell estimated from like compounds, by learned potentials and a fit to DFT's volumes", "space_group": "C2/m", "cell": {"a": 9.908, "b": 4.265, "c": 5.96, "beta": 110.88}, "sites": [["Li", "2a", 0, 0, 0], ["Li", "4i", 0.2866, 0, 0.1609], ["Li", "4i", 0.3122, 0, 0.6363], ["Am", "2c", 0, 0, 0.5], ["O", "2d", 0, 0.5, 0.5], ["O", "4i", 0.1493, 0, 0.3167], ["O", "4i", 0.1691, 0, 0.8231]]}}, "values": {"formation_energy_eV_per_atom": -2.253, "energy_above_hull_meV_per_atom": 11, "cohesive_energy_eV_per_atom": 4.47, "band_gap_eV": 1.35, "gap_is_direct": false, "least_direct_gap_eV": 1.42, "density_g_per_cm3": 5.01, "volume_Å3_per_atom": 10.78, "magnetic_order": "antiferromagnetic", "kind_of_order_is_decided_in_this_method": true, "net_moment_μB_per_formula_unit": 0.0, "formation_energy_with_spin_orbit_eV_per_atom": -2.311, "band_gap_with_spin_orbit_eV": 1.31, "dimensions_of_bonding": 3, "is_polar": false, "nearest_neighbours_Å": {"Li–O": 1.93, "Am–O": 2.07}, "neighbours": {"Li1": "4 O (2 at 1.96 and 2 at 2.27 Å, the nearest two 180° apart) [LiO₄ square, uneven bonds]", "Li2": "5 O (2 at 1.93, 2 at 2.17 and 1 at 2.36 Å, the nearest two 104° apart) [LiO₅ square pyramid]", "Li3": "5 O at 2.02 to 2.29 Å [LiO₅ square pyramid]", "Am": "6 O (2 at 2.07, 2 at 2.12 and 2 at 2.14 Å) [AmO₆ octahedron]", "O1": "2 Am at 2.14 Å and 4 Li (2 at 2.29 and 2 at 2.36 Å)", "O2": "5 Li at 1.93 to 2.17 Å and 1 Am at 2.12 Å", "O3": "5 Li at 1.93 to 2.27 Å and 1 Am at 2.07 Å"}, "shortest_distances_of_other_pairs_Å": {"Li–Li": 2.66, "Li–Am": 2.91}, "lowest_mixture_of_other_formulas": [{"formula": "Li3AmO4", "space_group": "I4/mmm", "share_of_atoms": 0.727, "formation_energy_eV_per_atom": -2.369, "structure_is_by_analogy": true}, {"formula": "Li2O", "space_group": "Fm-3m", "share_of_atoms": 0.273, "formation_energy_eV_per_atom": -1.982, "structure_is_from": "the Materials Project"}], "energy_above_that_mixture_meV_per_atom": 11}, "notes_on_the_results": {"notes": ["Through its 4 O, Li1 shares edges with 2 Li and 2 Am, and corners with 12 Li (Li–O–Li 99 to 176°). Through its 5 O, Li2 shares edges with 6 Li and 2 Am, and corners with 7 Li (Li–O–Li 99 to 180°) and 2 Am. Through its 5 O, Li3 shares edges with 5 Li and 3 Am, and corners with 9 Li (Li–O–Li 99 to 180°). Through its 6 O, Am shares edges with 12 Li, and corners with 4 Li and 2 Am (Am–O–Am 180°).", "The relaxed crystal is itself among the listed phases, one built by analogy with a form of Li₅PuO₅."]}, "run_times": {"relaxation_and_ground_state": ["r²SCAN single point, 5 runs (11 atoms, spin-polarised): from 21 s (192 k-points, light settings) to 42 s (200 k-points, light settings) on 4 vCPUs (Intel Xeon), summing to 2.3 min.", "r²SCAN single point, 15 runs (spin-polarised): from 5 s (11 atoms, 240 k-points, light settings) to 75 s (22 atoms, 96 k-points, light settings) on 16 vCPUs, summing to 5.7 min.", "r²SCAN relaxation, 2 runs (spin-polarised): 21 s (11 atoms, 200 k-points, 6 steps) and 52 s (22 atoms, 168 k-points, 7 steps) on 16 vCPUs (AMD EPYC).", "r²SCAN single point with band energies, 4 runs (22 atoms, spin-polarised): from 10 s (32 k-points, bands at 15 k-points) to 1.9 min (168 k-points, bands at 144 k-points) on 16 vCPUs, summing to 2.9 min.", "r²SCAN+SOC single point with band energies (22 atoms, 32 k-points, bands at 15 k-points): 1.8 min on 16 vCPUs (Intel Xeon).", "Together these used 3.3 vCPU-hours."]}}